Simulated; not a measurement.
{"formula": "Cd0.75Ti0.25S", "space_group": "P6_3mc", "property": "random alloy", "of": {"alloy": "Cd1-xTixS", "x": 0.25}, "method": {"name": "r²SCAN+rVV10 on a special quasirandom cell of 64 atoms, at 0 K and without the entropy of mixing", "program": "The DFT code, and icet 4.0 for the arrangement", "known_error": "We have no test on such alloys, and in our tests on eight alloys of two metals, the mixing energy missed the measured or fitted one by 17 meV per atom on average, and by 48 in Cu–Au."}, "notes": ["In our tests on metals, r²SCAN made strong magnets' moments 14% too large on average, and gave moments to many that have no magnetic order, which can also shift a mixing energy.", "Without a U, r²SCAN's gap in a compound with moments on an open d shell can be several times too narrow, or missing.", "The distances are means over each shared site's 4 nearest atoms.", "The formation energy is relative to hcp Cd, ω-Ti (lower in r²SCAN+rVV10 than its usual form) and orthorhombic S₈."], "caution": "Some of these results are doubtful; see the notes after them.", "structure": {"cell": {"a": 4.121, "c": 6.678}, "sites": [[{"Cd": 0.75, "Ti": 0.25}, "2b", "1/3", "2/3", 0], ["S", "2b", "1/3", "2/3", 0.3778]], "relaxed_in": "r²SCAN+rVV10", "starting_structure": "one between the relaxed CdS and TiS, both begun in the structure of CdS, which is a measured one from the Crystallography Open Database"}, "values": {"mixing_energy_meV_per_atom": 81.3, "interaction_parameter_eV_per_shared_site": 0.867, "formation_energy_eV_per_atom": -0.843, "net_spin_moment_μB_per_atom": 0.25, "mean_sizes_of_spin_moments_in_atomic_spheres_μB": {"Ti": 1.39}, "density_g_per_cm3": 4.34, "volume_Å3_per_atom": 24.55, "volume_above_vegards_law_percent": 5.7, "mean_nearest_neighbour_distances_Å": {"Cd–S": 2.54, "Ti–S": 2.46}}, "ground_state": {"method": "r²SCAN+rVV10", "program": "dft", "energy_above_hull_meV_per_atom": 171}, "notes_on_the_results": {"notes": ["Those differ slightly, which adds to the error of any difference between the runs, and can by itself fail a check.", "The cell has no gap in r²SCAN+rVV10, so HSE06 wasn't run.", "TiS relaxes far from this structure, into space group P6_3/mmc, and the mixing energy and Vegard's law are taken from that form.", "By a learned potential, TiS would distort in this structure and gain 1 meV per atom. Its energy and volume leave that out, while the alloy's cell was free to distort, so the mixing energy may be too low, and the departure from Vegard's law may be the distortion's.", "Among measured and predicted phases the hull is of CdS (P6_3mc) and TiS (P-6m2), and lies 90 meV per atom below those end members.", "The mixing energy takes the end members on the cell's own k-points, and would be 81.4 meV per atom with them on their usual meshes. In our tests on small cells of metals, the k-points left errors of up to 4 meV per atom in the mixing energy.", "Neither end member was found to have moments, and the cell was started with parallel spins on Ti. Another cell, which was started without spin, gave a mixing energy of 112.2 meV per atom, at x = 0.25. No other start was tried, so a lower state may exist.", "The structure is the supercell's average, in CdS's symmetry, and the atoms lie up to 0.14 Å from its sites. A learned potential took the relaxation's first steps, and DFT finished it."]}, "run_times": {"this_property": ["r²SCAN+rVV10 single point, 2 runs (4 atoms): 6 s (144 k-points, spin-polarised) and 7 s (486 k-points) on 4 vCPUs (AMD EPYC).", "r²SCAN+rVV10 relaxation (4 atoms, 144 k-points, 5 steps): 4 s on 4 vCPUs (AMD EPYC 9R45).", "r²SCAN+rVV10 single point with band energies, 2 runs (4 atoms, 144 k-points): 6 s (bands at 3 k-points) and 7 s (bands at 64 k-points) on 4 vCPUs (AMD EPYC).", "The learned potential PET-MAD, first guess at the structure, which DFT may not use (4 atoms): 12 s on 4 vCPUs (AMD EPYC).", "r²SCAN+rVV10 single point, 19 runs: from 6 s (4 atoms, 147 k-points, spin-polarised) to 17 s (4 atoms, 1,024 k-points) on 4 vCPUs (AMD EPYC), summing to 2.9 min.", "r²SCAN+rVV10 single point, 5 runs: from 8 s (8 atoms, 300 k-points, spin-polarised, light settings) to 6.5 min (64 atoms, 4×4×4 k-mesh, spin-polarised) on 16 vCPUs (AMD EPYC), summing to 10 min.", "r²SCAN+rVV10 relaxation, 6 runs (4 atoms): from 7 s (648 k-points, 4 steps) to 14 s (486 k-points, 9 steps) on 4 vCPUs (AMD EPYC), summing to 64 s.", "r²SCAN+rVV10 relaxation, 12 runs: from 10 s (8 atoms, 288 k-points, 6 steps) to 6.0 min (64 atoms, 3×3×3 k-mesh, spin-polarised, 4 steps) on 16 vCPUs (AMD EPYC), summing to 13 min.", "r²SCAN+rVV10 relaxation, 6 runs (4 atoms): from 12 s (648 k-points, 3 steps) to 3.6 min (486 k-points, spin-polarised, 12 steps) on 16 vCPUs (AMD EPYC), summing to 9.6 min.", "r²SCAN+rVV10 single point with band energies (4 atoms, 800 k-points, bands at 248 k-points): 7 s on 4 vCPUs (AMD EPYC).", "The learned potential PET-OMat, relaxations of the shaken end members, with the choice of their supercell (64 atoms): 41 s on 4 vCPUs (AMD EPYC).", "icet and the learned potential PET-OMat, search for a special quasirandom structure, and its relaxation to start DFT from (64 atoms): 34 s on 4 vCPUs (AMD EPYC).", "r²SCAN+rVV10 relaxation, unconverged, 2 runs (64 atoms, 3×3×3 k-mesh, 6 steps): 5.5 to 5.8 min each on 16 vCPUs (AMD EPYC).", "Together these used 12 vCPU-hours.", "Its runs, timed or not, include those on its pure end members."]}}